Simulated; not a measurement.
{"formula": "LaNiRhGaSb", "space_group": "P4/nmm", "property": "Mössbauer parameters", "of": {"nucleus": "121Sb"}, "method": {"name": "r²SCAN", "program": "dft", "known_error": "In our tests its isomer shifts missed 16 measured ones by 0.5 mm/s on average, and its quadrupole couplings missed 83 measured ones of various elements, three of them Sb's, by 10% in the median."}, "notes": ["The parameters are for atoms at rest. Velocities are for the γ ray of 37.13 keV. The coupling is eQVzz, for the ground level's tabulated quadrupole moment Q of −543 mb (Stone, IAEA, INDC(NDS)-0833, 2021).", "The isomer shift is against InSb, from the density at the nucleus by a straight line that is fitted to the measured shifts of 16 sites. In our tests that line put InSb itself at +0.47 mm/s, and not at zero. How well it ranks similar crystals hasn't been tested.", "Spin–orbit coupling is left out, which can move the gradients at and beside Sb. In our tests it moved some heavy elements' by next to nothing, and Bi's in Bi₂Se₃ by over half."], "values": {"sites": {"Sb": {"isomer_shift_mm_per_s": 2.01, "quadrupole_coupling_mm_per_s": 1.32, "Vzz_1e21_V_per_m2": -3.0, "asymmetry": 0, "Vzz_axis": "along c (towards a neighbouring Ni)"}}}, "structure": {"origin_choice": 2, "cell": {"a": 4.315, "c": 10.354}, "sites": [["La", "2c", 0.25, 0.25, 0.2673], ["Ni", "2c", 0.25, 0.25, 0.6135], ["Rh", "2a", 0.75, 0.25, 0], ["Ga", "2b", 0.75, 0.25, 0.5], ["Sb", "2c", 0.25, 0.25, 0.8539]], "relaxed_in": "r²SCAN", "starting_structure": "a calculated one from the Open Quantum Materials Database"}, "ground_state": {"method": "r²SCAN", "program": "dft", "energy_above_hull_meV_per_atom": 101, "magnetic_order": "none"}, "notes_on_the_results": {"notes": ["By Löwdin's projections, Sb's valence shell holds 1.49 s and 3.45 p electrons, of which the p orbital along the axis of Vzz holds 1.16 electrons, and the two across it 1.15 each on average. These counts move charge from anions to cations, so they compare only between sites with like neighbours, and to about 0.03 electron. In our tests an imbalance of under 0.2 electron followed the gradient poorly. In a few test crystals an s electron was worth about −19 mm/s of shift, and a p electron +1."]}, "run_times": {"this_property": ["r²SCAN single point with electric field gradients (10 atoms, 2,000 k-points): 43 s on 16 vCPUs (Intel Xeon).", "r²SCAN single point with electric field gradients (10 atoms, 968 k-points): 81 s on 4 vCPUs (Intel Xeon).", "r²SCAN single point (10 atoms, 432 k-points): 27 s on 4 vCPUs (Intel Xeon).", "Together these used 19 vCPU-minutes."]}}